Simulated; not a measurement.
{"formula": "La12Zn5In", "space_group": "Immm", "property": "relaxed structure and formation energy", "method": {"name": "r²SCAN", "program": "dft", "known_error": "On alloys and other crystals with few anions or none in our tests, it missed measured formation enthalpies by 0.05 eV per atom and volumes by 1.5% on average. Its competing phases and elements may have used any of our builds. Put on one zero, their energies agreed within 0.13 meV per atom in nine of ten, but about one magnetic run in fifty ended in another state."}, "notes": ["A learned potential took the relaxation's first steps, and DFT finished it. No distortion of lower symmetry was looked for, except any that an order of spins or orbitals brings, so the crystal may be unstable against one.", "The hull is built from a list of measured and predicted phases of these elements, in the same method. Most of those were relaxed by a learned potential and then loosely by DFT, which in a few left the potential's cell as it was.", "The states at the Fermi level are averaged over about 0.1 eV.", "A label such as La1 counts that element's sites, in the structure's order.", "The formation energy is relative to double hcp La, hcp Zn and tetragonal In.", "Our list of phases has no other structure of this formula, so none was compared."], "values": {"formation_energy_eV_per_atom": -0.237, "energy_above_hull_meV_per_atom": 47, "cohesive_energy_eV_per_atom": 3.4, "band_gap_eV": 0.0, "states_at_fermi_level_per_eV_per_atom": 1.01, "unenhanced_sommerfeld_coefficient_mJ_per_K2_per_mol_of_atoms": 2.39, "density_g_per_cm3": 6.23, "volume_Å3_per_atom": 31.23, "magnetic_order": "none", "dimensions_of_bonding": 3, "is_polar": false, "nearest_neighbours_Å": {"Zn–Zn": 2.59, "La–Zn": 3.02, "La–In": 3.41}, "neighbours": {"La1": "3 Zn (1 at 3.02, 1 at 3.20 and 1 at 3.57 Å), 9 La at 3.58 to 4.08 Å and 1 In at 3.90 Å", "La2": "3 Zn (1 at 3.10 and 2 at 3.25 Å), 1 In at 3.41 Å and 6 La (2 at 3.58, 2 at 3.70 and 2 at 3.84 Å)", "La3": "4 Zn (2 at 3.13, 1 at 3.32 and 1 at 3.34 Å), 5 La (2 at 3.71, 1 at 3.78 and 2 at 3.84 Å) and 1 In at 3.75 Å", "Zn1": "8 La (4 at 3.20 and 4 at 3.34 Å)", "Zn2": "1 Zn at 2.59 Å and 8 La (2 at 3.02, 4 at 3.25 and 2 at 3.32 Å)", "Zn3": "1 Zn at 2.89 Å and 8 La (2 at 3.10, 4 at 3.13 and 2 at 3.57 Å)", "In": "12 La (4 at 3.41, 4 at 3.75 and 4 at 3.90 Å) [icosahedron]"}, "lowest_mixture_of_other_formulas": [{"formula": "La2Zn", "space_group": "I4/mmm", "share_of_atoms": 0.778, "formation_energy_eV_per_atom": -0.242, "structure_is_by_analogy": true}, {"formula": "La8ZnIn3", "space_group": "Cmc2_1", "share_of_atoms": 0.222, "formation_energy_eV_per_atom": -0.433, "structure_is_by_analogy": true}], "energy_above_that_mixture_meV_per_atom": 47}, "structure": {"cell": {"a": 9.582, "b": 10.068, "c": 11.655}, "sites": [["La", "8l", 0, 0.2, 0.213], ["La", "8m", 0.2802, 0, 0.3191], ["La", "8n", 0.2872, 0.1876, 0], ["Zn", "2a", 0, 0, 0], ["Zn", "4g", 0, 0.3716, 0], ["Zn", "4j", 0.5, 0, 0.1241], ["In", "2c", 0.5, 0.5, 0]], "relaxed_in": "r²SCAN", "before_relaxation": {"source": "a calculated one from the Alexandria database", "space_group": "Immm", "cell": {"a": 9.859, "b": 9.967, "c": 11.341}, "sites": [["La", "8l", 0, 0.195, 0.2295], ["La", "8m", 0.2831, 0, 0.3191], ["La", "8n", 0.2787, 0.1886, 0], ["Zn", "2a", 0, 0, 0], ["Zn", "4g", 0, 0.3653, 0], ["Zn", "4j", 0.5, 0, 0.1206], ["In", "2c", 0.5, 0.5, 0]]}}, "notes_on_the_results": {"notes": ["No lower state came from starting with parallel or opposed spins. The first, coarse run had moments, which died in the relaxation."]}, "run_times": {"relaxation_and_ground_state": ["The learned potential PET-MAD, first guess at the structure, which DFT may not use (18 atoms): 14 s on 4 vCPUs (AMD EPYC).", "r²SCAN single point, 2 runs (18 atoms): 38 s (72 k-points, light settings) and 62 s (16 k-points, spin-polarised) on 4 vCPUs (Intel Xeon).", "r²SCAN single point, 15 runs: from 31 s to 2.0 min (both of those: 18 atoms, 72 k-points, spin-polarised, light settings) on 16 vCPUs, summing to 13 min.", "r²SCAN relaxation, 2 runs (18 atoms, 72 k-points, spin-polarised, 8 steps): 2.2 min each on 16 vCPUs (Intel Xeon).", "r²SCAN single point with band energies (18 atoms, 96 k-points, bands at 90 k-points): 55 s on 16 vCPUs (Intel Xeon).", "Together these used 5.1 vCPU-hours."]}}